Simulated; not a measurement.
{"formula": "Ba2BiSb2", "space_group": "Immm", "property": "electric field gradients and quadrupole couplings", "method": {"name": "r²SCAN+rVV10", "program": "dft", "known_error": "In our tests on 74 crystals, 83 quadrupole couplings of various elements lay typically 10% from the measured ones, and within 25% four times in five, though small ones can be far off."}, "notes": ["The gradients are for atoms at rest. Vzz is the tensor's principal value of largest size. A coupling is the size of eQVzz/h, for the isotope's tabulated quadrupole moment Q (Stone, IAEA, INDC(NDS)-0833, 2021, and for Bi arXiv:2503.19488). The gradients are calculated with harder PAW data than usual, which can change the gradients at elements other than Bi by about a tenth.", "Spin–orbit coupling is left out, which can move the gradients at and beside Bi and Sb. In our tests it moved some heavy elements' by next to nothing, and Bi's in Bi₂Se₃ by over half."], "caution": "Some of these results are doubtful; see the notes after them.", "values": {"sites": {"Ba": {"Vzz_1e21_V_per_m2": 3.33, "asymmetry": 0.26, "isotope": "137Ba", "quadrupole_coupling_size_MHz": 19.0, "highest_NQR_line_MHz": 9.61}, "Bi": {"Vzz_1e21_V_per_m2": -127, "asymmetry": 0.3, "Vzz_axis": "along c", "isotope": "209Bi", "quadrupole_coupling_size_MHz": 1296, "highest_NQR_line_MHz": 214}, "Sb": {"Vzz_1e21_V_per_m2": 35.9, "asymmetry": 0.95, "isotope": "121Sb", "quadrupole_coupling_size_MHz": 471, "highest_NQR_line_MHz": 126}}}, "structure": {"cell": {"a": 4.771, "b": 7.622, "c": 10.057}, "sites": [["Ba", "4i", 0, 0, 0.2796], ["Bi", "2b", 0, 0.5, 0.5], ["Sb", "4g", 0, 0.2982, 0]], "relaxed_in": "r²SCAN+rVV10", "starting_structure": "a measured one from the Crystallography Open Database"}, "ground_state": {"method": "r²SCAN+rVV10", "program": "dft", "energy_above_hull_meV_per_atom": 0, "magnetic_order": "none"}, "notes_on_the_results": {"notes": ["By Löwdin's projections, Bi's p orbital along the axis of Vzz holds 1.43 electrons, and the two across it 0.89 each on average. These counts move charge from anions to cations, so they compare only between sites with like neighbours, and to about 0.03 electron. They can explain a change of tens of percent in a gradient, but no smaller one.", "At Ba and Sb, a coarser mesh of k-points may change the gradient by up to a quarter, or by 0.04 × 10²¹ V/m² where it is small.", "Where the asymmetry is near 1, Vzz's sign and axis say little."]}, "run_times": {"this_property": ["r²SCAN+rVV10 single point with electric field gradients, 2 runs (5 atoms, 800 eV cutoff): 22 s (1,215 k-points) and 27 s (2,304 k-points) on 16 vCPUs (AMD EPYC).", "r²SCAN+rVV10 single point (5 atoms, 540 k-points): 13 s on 4 vCPUs (AMD EPYC).", "Together these used 14 vCPU-minutes."]}}